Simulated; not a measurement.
{"property": "binding of a point defect to a dislocation", "host": "Si", "host_structure": "diamond-cubic", "dislocation": "perfect screw dislocation", "burgers_vector": "1/2⟨110⟩, 3.85 Å long", "line": "⟨110⟩", "form": "glide set, reconstructed with a double period, which in r²SCAN lies 0.08 eV/Å above the lowest form found", "defect": "interstitial Ru", "series": ["Interstitials at the perfect screw dislocation (glide set) in Si, by defect", "Interstitial Ru at the dislocations of Si, by dislocation", "Interstitial Ru at the perfect screw dislocation (glide set) in diamond-cubic elements, by host"], "definition": "The defect's energy in the perfect crystal less that at its best place found at the core, each over the same cell without it, so that a positive value means attraction. The defect is defined by the atoms added and removed, and may take any shape. The main value has the Fermi level at the middle of each method's own gap, and on each side the charge that HSE06 makes stable there, among those found. The cores' own bands keep their filling.", "cell": "A periodic cell of 576 atoms, 15.4 Å long along the line, has two straight dislocations of opposite sign. Each lies 19 Å from the nearest other, and the cell was strained to cancel its mean stress, except along the line. They were begun undissociated, and the cell is too small for widely split partials. One dislocation takes the defect.", "method": "Plane-wave PAW DFT in our DFT code, at 0 K, with no vibrations or spin–orbit coupling. Every run has a cutoff of 330 eV (the middle of its fade, and below the program's default for many elements) and Gaussian smearing of 0.01 eV. r²SCAN relaxed the structures, at its own lattice. The values in HSE06 and a dielectric-dependent r²SCAN hybrid (8.5% exact exchange, which is 1/ε∞ in r²SCAN) are single points on those. Each supercell's energy follows our DFT code's search for lower electronic states, magnetic ones included. The reference is a perfect supercell of 576 atoms with the same length along the line. Forces are under 0.02 eV/Å, at the k-point (¼, ¼, ¼). Charged cells have Kumagai and Oba's correction, with r²SCAN's static permittivity (a mean of 11.7), and the two cells are aligned by the potential at the atoms farthest from the cores. A charge counts only where our own test finds its carriers bound to the defect, and not spread through the cell or along a core. A carrier that only a hybrid's own relaxation would trap is missed.", "search": "At the core the learned potential PET-MAD made 96 relaxations, from unlike hollows and other places and from random leaps. At each charge of the main search another learned potential relaxed 76 starts. In 96 more in all, the interstitial had changed places with a near atom. DFT relaxed 18 structures: the lowest of those, and at other charges its own lowest. The perfect crystal was searched likewise, with 5 in DFT.", "known_errors": "This kind of calculation missed its small check against measurements. In Si, r²SCAN binds neutral O 44% and neutral B 90% more strongly than measured, and neutral Au 53% more weakly, though measurements average over sites. A weaker check of sites, mostly against images of nitride alloys, passed with 9 of 10: in eight cases in GaN, AlN and diamond (four from one experiment) r²SCAN puts the solute on the observed side of the core, as its size alone would, and in GaN it picks the dislocation that gathers more Al, but not the one that gathers more Mg. Binding energies in other hosts, and the charge levels, are unchecked. In 15 repeats, a cell with 1.8 times the atoms changed r²SCAN's binding by 0.025 eV (3%) on average, and by up to 0.08 eV (20%) for a charged dopant in GaAs. In 5, a longer line changed it by 0.016 eV (1%) on average. In 29 random cases, two searches from different seeds, one twice as wide and neither with exchanges of atoms, gave main values within 0.05 eV in 25. For a vacancy and an interstitial in SiC they differed by 0.6 and 0.7 eV (19 and 66%). In 6 cases the energy at some charge differed by over 0.1 eV, so the other charges and the levels are less sure. On 67 bindings in 14 semiconductors, r²SCAN in VASP differed by 0.024 eV (2%) on average, and at most by 0.18 eV (43%), for Cu in InP. That leaves out five in which VASP ended in another spin state, and those in which it gave no value. In 58 tests of r²SCAN, PBEsol and RPBE on small cells, these settings gave forces within 0.5% of those at 600 eV with the default cores.", "charge": {"at_the_core": 0, "in_the_perfect_crystal": 0}, "binding_energy_eV": {"r²SCAN": 0.97, "HSE06": 0.95, "dielectric-dependent r²SCAN hybrid": 0.95}, "agreement": "All find attraction. They span 0.02 eV, or 2% of their mean size.", "by_charge": {"+2": {"r²SCAN at the core": "leaves holes in a band", "r²SCAN in the perfect crystal": "not calculated"}, "+1": {"r²SCAN at the core": "not calculated", "r²SCAN in the perfect crystal": "10 Si at 2.45–2.74 Å, 1.0 μB"}, "0": {"r²SCAN at the core": "6 Si at 2.30–2.42 Å, 0.0 μB", "r²SCAN in the perfect crystal": "10 Si at 2.44–2.72 Å, 2.0 μB", "binding_eV": {"r²SCAN": 0.97, "HSE06": 0.95}}, "−1": {"r²SCAN at the core": "6 Si at 2.29–2.61 Å, 1.0 μB, but not stable while the clean core is neutral, so the core itself may hold these carriers", "r²SCAN in the perfect crystal": "10 Si at 2.45–2.71 Å, 1.0 μB"}, "−2": {"r²SCAN at the core": "6 Si at 2.31–2.61 Å, 0.0 μB, but not stable while the clean core is neutral, so the core itself may hold these carriers", "r²SCAN in the perfect crystal": "10 Si at 2.45–2.69 Å, 0.0 μB, and metastable, as freeing carriers to a band gains 0.21 eV"}}, "charge_levels": {"about": "Transitions between the charges that count, in eV above the perfect crystal's valence edge, so with no shallow, hydrogen-like ones. HSE06 has only the charges that r²SCAN makes stable in or near its gap, at the core or in the crystal. The core's are given only within the window in which the clean core stays neutral, as judged by the clean array's bands and by opening a bond to trap two carriers.", "r²SCAN": {"crystal's_gap": 0.77, "in_the_perfect_crystal": {"0/−1": 0.77}, "window": [0.21, 0.57], "at_the_core": "none found", "binding_eV_with_the_Fermi_level_at_the_window's_ends": [0.97, 0.97]}, "HSE06": {"crystal's_gap": 1.15, "in_the_perfect_crystal": {"+1/0": 0.12, "0/−1": 1.14}, "window": [0.22, 0.95], "at_the_core": "none found", "binding_eV_with_the_Fermi_level_at_the_window's_ends": [0.95, 1.01]}}, "by_place": {"about": "r²SCAN's binding at each unlike place that it relaxed, with the charge 0 there and in the perfect crystal.", "columns": ["x from the core's middle (Å)", "y", "the clean site's volume (% over the crystal's)", "nearest atoms", "binding (eV)"], "rows": [[1.1, 1.5, 3.8, "6 Si at 2.30–2.42 Å, with 0 μB, for 2 in the crystal", 0.97], [2.7, 0.7, 0.8, "5 Si at 2.26–2.48 Å, with 0 μB, for 2 in the crystal", 0.78], [2.6, 1.9, 2.1, "6 Si at 2.30–2.59 Å, with 0 μB, for 2 in the crystal", 0.71], [-0.1, 1.8, 2.8, "6 Si at 2.24–2.73 Å, with 0 μB, for 2 in the crystal", 0.68], [1.2, -0.2, 3.2, "7 Si at 2.42–2.78 Å, with 0 μB, for 2 in the crystal", 0.66], [3.6, 2.3, 2.0, "7 Si at 2.33–2.80 Å, with 0 μB, for 2 in the crystal", 0.51], [2.0, 0.2, 2.2, "6 Si at 2.26–2.62 Å, with 0 μB, for 2 in the crystal", 0.49], [-5.1, -0.8, -0.1, "8 Si at 2.38–2.77 Å, with 0 μB, for 2 in the crystal", 0.37], [-4.2, -1.6, -0.5, "7 Si at 2.30–2.60 Å, with 0 μB, for 2 in the crystal", 0.31]]}, "structures_in_r²SCAN": {"about": "Of the main states. Atoms are given in Å from the guest, with z along the line, and at the core y normal to {111}. The crystal's nearest neighbours are 2.36 Å apart. An interstitial's clean site is the six nearest atoms of the clean cell. A Löwdin charge depends on its basis, and suits only a comparison of the two places.", "clean_core": {"period_ang": 7.7, "in_7.70_ang_of_line": {"rings_of_3_4_5_or_7_atoms": {"5": 4, "7": 8}, "atoms_without_their_four_usual_neighbours": {}}, "shortest_and_longest_bonds_ang": {"Si–Si": [2.29, 2.52]}, "least_and_greatest_bond_angle_deg": [92, 126]}, "at_the_core": {"ang_from_the_core's_middle": 1.8, "clean_site's_Voronoi_volume_percent_over_the_crystal's": 3.8, "electron's_potential_energy_at_the_clean_site_over_the_far_atoms'_eV": -0.14, "nearest_atoms": "6 Si at 2.30–2.42 Å", "host_atoms_that_moved_over_0.3_bonds": 0, "Lowdin_charge_e": 0.07, "moment_added_to_the_cell_muB": 0.0, "atoms": ["Ru 0.00 0.00 0.00", "Si -0.49 -2.16 -0.61", "Si 1.87 -1.21 0.58", "Si -1.91 1.32 0.13", "Si 0.68 2.14 -0.62", "Si -1.80 -0.99 1.17", "Si 1.58 1.24 1.36", "Si 1.73 1.17 -2.62", "Si -0.29 -2.11 -3.03", "Si 1.85 -1.17 -3.12", "Si 3.01 -2.06 -1.31", "Si 0.48 2.08 3.36", "Si -2.83 2.12 -1.87", "Si -1.87 -0.94 3.63", "Si -2.97 2.18 2.03"]}, "in_the_perfect_crystal": {"nearest_atoms": "10 Si at 2.44–2.72 Å", "host_atoms_that_moved_over_0.3_bonds": 0, "Lowdin_charge_e": 0.22, "moment_added_to_the_cell_muB": 2.0, "guest's_Hirshfeld_moment_muB": 0.96, "relaxation_volume_from_the_cell's_pressure_ang3": 2.2, "atoms": ["Ru 0.00 0.00 0.00", "Si 1.15 -0.81 -1.99", "Si -2.30 -0.81 0.00", "Si 0.00 2.44 0.00", "Si 1.15 -0.81 2.00", "Si -1.11 -1.57 -1.92", "Si 1.11 1.57 -1.92", "Si 2.22 -1.57 0.00", "Si -2.22 1.57 0.00", "Si -1.11 -1.57 1.93", "Si 1.11 1.57 1.93"]}}, "run_times": ["r²SCAN relaxation of the host alone in the dipole's cell, with a search for lower electronic states, in our DFT code (576 atoms): 301 s on 32 vCPUs (AMD EPYC).", "a search of a defect's sites and shapes, with the learned potential PET-MAD, 2 runs (576 atoms): 326 to 429 s each on 16 vCPUs (AMD EPYC).", "r²SCAN relaxation of the defect in the dipole's cell, with a search for lower electronic states, in our DFT code, 18 runs (577 atoms): 46 to 112 s each on one H100.", "relaxations with a learned potential, and not DFT, 15 runs (577 atoms): 5 to 18 s each on one shared H100.", "r²SCAN relaxation of the host after the guest has left, in the dipole's cell, with a search for lower electronic states, in our DFT code, 4 runs (576 atoms): 27 to 38 s each on one H100.", "HSE06 single point of the defect in the dipole's cell, with a search for lower electronic states, in our DFT code, 2 runs (577 atoms): 57 to 58 s each on one H100.", "HSE06 single point of the host alone in the dipole's cell, with a search for lower electronic states, in our DFT code (576 atoms): 44 s on one H200.", "r²SCAN relaxation of carriers that the clean core traps, in the dipole's cell, with a search for lower electronic states, in our DFT code, 2 runs (576 atoms): 362 to 719 s each on 32 vCPUs (AMD EPYC).", "dielectric-dependent r²SCAN hybrid single point of the defect in the dipole's cell, with a search for lower electronic states, in our DFT code (577 atoms): 75 s on one H100.", "dielectric-dependent r²SCAN hybrid single point of the host alone in the dipole's cell, with a search for lower electronic states, in our DFT code (576 atoms): 59 s on one H200.", "r²SCAN relaxation of the host alone in the perfect supercell, with a search for lower electronic states, in our DFT code (576 atoms): 321 s on 32 vCPUs (AMD EPYC).", "r²SCAN relaxation of the defect in the perfect supercell, with a search for lower electronic states, in our DFT code, 5 runs (577 atoms): 922 to 3,209 s each on 32 vCPUs (AMD EPYC).", "HSE06 single point of the defect in the perfect supercell, with a search for lower electronic states, in our DFT code, 3 runs (577 atoms): 126 to 230 s each on one H200.", "HSE06 single point of the host alone in the perfect supercell, with a search for lower electronic states, in our DFT code (576 atoms): 47 s on one H100.", "HSE06 single point of the defect in the perfect supercell, with a search for lower electronic states, in our DFT code (577 atoms): 71 s on one H100.", "dielectric-dependent r²SCAN hybrid single point of the defect in the perfect supercell, with a search for lower electronic states, in our DFT code (577 atoms): 72 s on one H200.", "dielectric-dependent r²SCAN hybrid single point of the host alone in the perfect supercell, with a search for lower electronic states, in our DFT code (576 atoms): 56 s on one H200."]}